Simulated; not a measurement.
{"formula": "FeNi3", "space_group": "P-6m2", "property": "plasma frequency and Fermi velocity", "method": {"name": "r²SCAN", "program": "The DFT code and BoltzTraP2 26.3.1", "known_error": "In our tests on 28 metals, its plasma frequencies missed the measured ones by 13% in the median and were mostly too high, most of all in the magnets Fe and FeSn, at 1.7 and 2.6 times the measured."}, "notes": ["BoltzTraP2 interpolated the bands from 350 irreducible k-points. The sums over the Fermi surface are at 300 K, without spin–orbit coupling. The plasma frequency is Drude's, unscreened. All electrons are taken to have one mean free path λ, which isn't calculated. Correlations that make electrons heavier are left out.", "These are the figures of the magnetic order that is given, and can change much with that order.", "The remaining notes are on the crystal's structure and ground state.", "r²SCAN puts the magnetic metals Cr, Fe and Co too low in energy beside many of their compounds, so one that has been made can seem unstable, most of all where that element is among its competing phases.", "r²SCAN can give a metal moments that are too large, or that the real one lacks, and can choose the wrong order."], "values": {"plasma_frequency_eV": 6.64, "rms_fermi_velocity_1e5_m_per_s": 5.03, "resistivity_times_mean_free_path_1e-16_ohm_m2": 6.99, "lowest_plasma_frequency_eV": 5.75, "highest_plasma_frequency_eV": 7.04, "resistivity_times_mean_free_path_along_best_axis_1e-16_ohm_m2": 5.66, "resistivity_times_mean_free_path_along_worst_axis_1e-16_ohm_m2": 13.2, "spin_polarisation_of_current_percent": 51}, "structure": {"cell": {"a": 2.482, "c": 8.137}, "sites": [["Fe", "1a", 0, 0, 0], ["Ni", "1b", 0, 0, 0.5], ["Ni", "2h", "1/3", "2/3", 0.251]], "relaxed_in": "r²SCAN", "starting_structure": "a calculated one from the Alexandria database"}, "ground_state": {"method": "r²SCAN", "program": "dft", "energy_above_hull_meV_per_atom": 127, "magnetic_order": "ferromagnetic"}, "notes_on_the_results": {"notes": ["The plasma frequency is 7.04 eV in the ab plane and 5.75 along c, with a root mean square of 6.64.", "The resistivity times λ is 5.66 × 10⁻¹⁶ Ω m² in the ab plane and 13.2 along c, with a harmonic mean of 6.99.", "The mean plasma frequency is 5.76 eV for the majority spin and 3.30 eV for the minority spin, which add in squares. In these sums the two spins have 0.14 and 0.58 states per eV and atom, with root-mean-square velocities of 9.92 and 2.78 × 10⁵ m/s. With one relaxation time, the current's spin polarisation is 51%, in favour of the majority spin.", "The remaining notes are on the crystal's structure and ground state.", "The crystal lies 127 meV per atom above another structure of this formula, a measured one (COD 9013941) in space group Pm-3m."]}, "run_times": {"this_property": ["r²SCAN single point with band energies (4 atoms, 5,832 k-points, bands at 160 k-points, spin-polarised): 41 s on 4 vCPUs (AMD EPYC).", "r²SCAN single point with band energies, 2 runs (4 atoms, 5,832 k-points, spin-polarised): 18 s (bands at 320 k-points) and 20 s (bands at 350 k-points) on 16 vCPUs (AMD EPYC).", "BoltzTraP2, band interpolation and Boltzmann transport, 2 runs (4 atoms): 28 s (12 bands, 160 irreducible k-points) and 30 s (13 bands, 350 irreducible k-points) on 4 vCPUs (AMD EPYC).", "Together these used 17 vCPU-minutes."]}}